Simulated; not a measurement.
{"formula": "Ba2BiInSe5", "space_group": "Cmc2_1", "property": "electric field gradients and quadrupole couplings", "method": {"name": "r²SCAN+rVV10", "program": "dft", "known_error": "In our tests on 74 crystals, 83 quadrupole couplings of various elements lay typically 10% from the measured ones, and within 25% four times in five, though small ones can be far off."}, "notes": ["The gradients are for atoms at rest. Vzz is the tensor's principal value of largest size. A coupling is the size of eQVzz/h, for the isotope's tabulated quadrupole moment Q (Stone, IAEA, INDC(NDS)-0833, 2021, and for Bi arXiv:2503.19488). A site's number counts its element's sites in the structure's order. The gradients are calculated with harder PAW data than usual, which can change the gradients at elements other than Bi by about a tenth.", "Spin–orbit coupling is left out, which can move the gradients at and beside Bi and In. In our tests it moved some heavy elements' by next to nothing, and Bi's in Bi₂Se₃ by over half."], "caution": "Some of these results are doubtful; see the notes after them.", "values": {"sites": {"Ba1": {"Vzz_1e21_V_per_m2": -6.03, "asymmetry": 0.3, "isotope": "137Ba", "quadrupole_coupling_size_MHz": 34.4, "highest_NQR_line_MHz": 17.5}, "Ba2": {"Vzz_1e21_V_per_m2": -4.17, "asymmetry": 0.62, "isotope": "137Ba", "quadrupole_coupling_size_MHz": 23.8, "highest_NQR_line_MHz": 12.7}, "Bi": {"Vzz_1e21_V_per_m2": -19.9, "asymmetry": 0.02, "Vzz_axis": "along b (towards a neighbouring Se)", "isotope": "209Bi", "quadrupole_coupling_size_MHz": 203, "highest_NQR_line_MHz": 33.8}, "In": {"Vzz_1e21_V_per_m2": 7.05, "asymmetry": 0.86, "isotope": "115In", "quadrupole_coupling_size_MHz": 132, "highest_NQR_line_MHz": 20.5}, "Se1": {"Vzz_1e21_V_per_m2": 19.6, "asymmetry": 0.99}, "Se2": {"Vzz_1e21_V_per_m2": -19.7, "asymmetry": 0.44}, "Se3": {"Vzz_1e21_V_per_m2": 7.95, "asymmetry": 0.15}, "Se4": {"Vzz_1e21_V_per_m2": 24.0, "asymmetry": 0.18}, "Se5": {"Vzz_1e21_V_per_m2": 24.0, "asymmetry": 0.03}}}, "structure": {"cell": {"a": 4.325, "b": 19.093, "c": 13.23}, "sites": [["Ba", "4a", 0, 0.1134, 0], ["Ba", "4a", 0, 0.129, 0.3735], ["Bi", "4a", 0, 0.2163, 0.6632], ["In", "4a", 0, 0.442, 0.2438], ["Se", "4a", 0, 0.045, 0.6322], ["Se", "4a", 0, 0.2847, 0.0177], ["Se", "4a", 0, 0.3125, 0.32], ["Se", "4a", 0, 0.3585, 0.6843], ["Se", "4a", 0, 0.4957, 0.914]], "relaxed_in": "r²SCAN+rVV10", "starting_structure": "a measured one from the Crystallography Open Database"}, "ground_state": {"method": "r²SCAN+rVV10", "program": "dft", "energy_above_hull_meV_per_atom": 0, "magnetic_order": "none"}, "notes_on_the_results": {"notes": ["Among the atoms of Bi, Vzz lies along 2 different directions.", "By Löwdin's projections, Bi's p orbital along the axis of Vzz holds 0.77 electrons, and the two across it 0.74 each on average. These counts move charge from anions to cations, so they compare only between sites with like neighbours, and to about 0.03 electron. In our tests an imbalance of under 0.2 electron followed the gradient poorly.", "Where the asymmetry is near 1, Vzz's sign and axis say little.", "The remaining notes are on the crystal's structure and ground state.", "Spin–orbit coupling narrows the gap in r²SCAN+rVV10 little, if at all. In our tests on such compounds of Pb, Bi or Po, that gap was typically 20 to 30% narrower than HSE06's, which may itself be too wide."]}, "run_times": {"this_property": ["r²SCAN+rVV10 single point with electric field gradients (18 atoms, 80 k-points, 800 eV cutoff): 87 s on 16 vCPUs (AMD EPYC).", "r²SCAN+rVV10 single point (18 atoms, 80 k-points): 39 s on 16 vCPUs (AMD EPYC).", "Together these used 34 vCPU-minutes."]}}